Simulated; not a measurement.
{"formula": "MnPt6Ge", "space_group": "P4/mmm", "property": "Bader charges", "method": {"name": "r²SCAN, with Bader's analysis of the density", "program": "our DFT code", "known_error": "In our tests on over 100 crystals, our DFT code's and VASP's mean charges of an element differed by 0.01 e in the median, and by about 0.3 e at most, in perchlorates, where our DFT code's match a calculation with all the electrons."}, "notes": ["Sites are numbered by element in the order of the structure's list, and are given only where an element's atoms differ by 0.05 e or more.", "A Bader charge is not an oxidation state: in a salt it's usually smaller, and in an alloy it also counts how the atoms share the space.", "Our own script averages the atoms' charges, and gives any maximum of the density on a bond between two like atoms of a non-metal or metalloid to those atoms.", "Electrons between the atoms, as in an electride, count as an atom's unless the density has a maximum there.", "The values leave out spin–orbit coupling.", "The remaining notes are on the crystal's structure and ground state.", "r²SCAN can give a metal moments that are too large, or that the real one lacks, and can choose the wrong order."], "values": {"mean_charges_e": {"Mn": 1.13, "Pt": -0.32, "Ge": 0.79}, "charges_of_unlike_sites_e": {"Pt1": -0.35, "Pt2": -0.3, "Pt3": -0.32}, "mean_basin_volumes_Å3": {"Mn": 9.6, "Pt": 16.5, "Ge": 12.0}}, "structure": {"cell": {"a": 3.915, "c": 7.883}, "sites": [["Mn", "1a", 0, 0, 0], ["Pt", "1c", 0.5, 0.5, 0], ["Pt", "1d", 0.5, 0.5, 0.5], ["Pt", "4i", 0, 0.5, 0.2487], ["Ge", "1b", 0, 0, 0.5]], "relaxed_in": "r²SCAN", "starting_structure": "a calculated one from the Alexandria database"}, "ground_state": {"method": "r²SCAN", "program": "our DFT code", "energy_above_hull_meV_per_atom": 52, "magnetic_order": "antiferromagnetic"}, "run_times": {"this_property": ["Our DFT code, r²SCAN single point with Bader charges (16 atoms, 400 k-points, spin-polarised): 45 s on 16 vCPUs (AMD EPYC)."]}}